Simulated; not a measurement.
{"material": "A free film of monoclinic (P2₁/c) HfO2 with (111) faces, 5 layers of cations thick, at its crystal's own lattice, with 1 × (H2O taken up) on each face of the cell", "series": ["A free film of monoclinic (P2₁/c) HfO2 with (111) faces, 5 layers of cations thick, at its crystal's own lattice, with both faces ended alike. What changes is the ending.", "A free film of HfO2 with faces that come from the fluorite cube's {111}, 5 layers of cations thick, at its crystal's own lattice, with 1 × (H2O taken up) on each face of the cell. What changes is the phase and its face.", "A free film of a compound in the phase monoclinic (P2₁/c) with (111) faces, 5 layers of cations thick, at its crystal's own lattice, with 1 × (H2O taken up) on each face of the cell. What changes is the compound.", "A free film of monoclinic (P2₁/c) HfO2 with (111) faces, 5 layers of cations thick, at its crystal's own lattice, with n × (H2O taken up) on each face of the cell. What changes is the number n."], "method": "Plane-wave PAW DFT in VASP 6.6.1, with static nuclei and a 600 eV cutoff, on a neutral periodic film of Hf20O42H4 with 14 Å of vacuum and a dipole correction. It was cut from the crystal's r²SCAN+rVV10 structure (indexed on a cell of 5.087, 5.183 and 5.249 Å at 90.0°, 99.3° and 90.0°), with a face of 7.262 × 7.377 Å at 114.9°. Energies are on a 1×2 k-mesh that is shifted off Γ. Levels are on a 2×2 one with Γ, which can miss a band's edge, and so are HSE06's energies, as differences from r²SCAN+rVV10's. One-shot HSE06 is HSE06's energy and levels on r²SCAN+rVV10's orbitals, without self-consistency. There is no vibrational energy, substrate or electrode. The learned potential PET-MAD, with an electrostatic term of ours, relaxed 453 arrangements of a face on 1 cut of the crystal, with the inside held, and then 48 whole films. With its steps, r²SCAN+rVV10 relaxed 3 structures, and this is the lowest that keeps the phase. The others ended +0.15 and +0.21 eV from it. No larger cell was searched, and no other phase unless the film fell into it. Every atom was free, with no symmetry. The other functionals' values are single points on that structure and on its crystal's. By our own marks, a film keeps its phase if at most a twentieth of its middle layers' bonds break, as few are new, and as vectors they lie within 0.42 Å of the crystal's on average. A bond that moves by over 1.2 Å counts as broken.", "known_errors": ["r²SCAN+rVV10's adsorption energies of water, with no vibrations, against 10 heats measured on oxides' powders: 39% off on average (our mark is 25%), and 10 are too large in size; the changes between them are 59% off (mark 50%), and 26 of 33 go the right way. This missed our marks.", "r²SCAN+rVV10's adsorption energies of water and ammonia, with no vibrations, against 6 from thermal desorption off single faces of TiO2 and MgO: 24% off on average (our mark is 25%), and 5 are too large in size; the changes between them are 40% off (mark 50%), and 6 of 6 go the right way. This met our marks.", "r²SCAN+rVV10's surface energies with water, against 7 measured on powders: 62% off on average (our mark is 25%), and 0 are too large in size; the changes between them are 92% off (mark 50%), and 13 of 17 go the right way. This missed our marks.", "The crystals' ionisation energies in HSE06, one-shot or self-consistent, against 9 from photoemission on oxides and GaN: 7% off on average (our mark is 10%), and 3 are too large in size; the changes between them are 71% off (mark 50%), and 24 of 27 go the right way. This missed our marks.", "A search with twice the effort, from another seed, found a lower form, by over 0.02 J/m², in 3 of 34 films with an ending or moved ions that keep their phase. The largest gain was 0.09 J/m², or 8% of their mean surface energy.", "The records give the forms so found, but a film with no such start may have missed as much.", "With hydrogen on the faces, the levels depend on which of several nearly tied arrangements is lowest. In 33 of our first 94 watered films with several forms, those within 0.1 eV of each other differed by over 0.5 eV in the vacuum's step, and by up to 1.9 eV, or 30% of an ionisation energy.", "In PBEsol, Quantum ESPRESSO's energies for each area differ from VASP's by 1.1% on average, in 82 of our bare films.", "On average over the 348 of our bare HfO2 films that had both, one-shot HSE06 differs from self-consistent HSE06 by 0.3% in the energy for each area, +0.05 eV (+0.6%) in the ionisation energy and +0.13 eV (+2.5%) in the gap.", "Another code, our DFT code, with its own PAW files, puts the polar, antipolar and tetragonal crystals' r²SCAN+rVV10 energies over the monoclinic's within 2.1 meV per cation of VASP's, and within 3.5%."], "thickness_at_the_crystal's_density_nm": 1.41, "r²SCAN+rVV10_phase": "Of the 56 bonds that its middle has as cut, it has broken 0, and it has made 0 new. As vectors they lie 0.05 Å from the crystal's. The coordination there is 6.8. So it keeps its phase.", "energies": {"about": "The film's energy over that of its crystal and the gases, for the area of its two faces, so it's their mean. The cell takes up 2 H2O, as free molecules at 0 K.", "surface_energy_J_per_m2": {"r²SCAN+rVV10": 1.105, "r²SCAN": 0.909, "PBEsol": 0.833, "LDA": 0.939, "one-shot HSE06": 0.836, "spread_as_percent_of_the_main_value": 25}, "the_compound's_usual_phase": "monoclinic (P2₁/c)", "the_film's_energy_over_that_phase's_crystal_and_the_gases_meV_per_cation": {"r²SCAN+rVV10": 335.1, "r²SCAN": 275.6, "PBEsol": 252.7, "LDA": 284.7, "one-shot HSE06": 253.5}, "coverage": "2.06 × (H2O taken up) per nm²", "energy_of_the_change_from_the_bare_film_eV": {"for": "each (H2O taken up)", "r²SCAN+rVV10": -1.896, "r²SCAN": -1.754, "PBEsol": -1.723, "LDA": -2.139, "one-shot HSE06": -1.562, "methods_agree_on_the_sign": "yes"}}, "r²SCAN+rVV10_stress": {"about": "The film's stress beyond its crystal's, as the mean of its two faces. It's positive where a face would shrink, and x is along the cell's first axis.", "surface_stress_N_per_m": {"xx": 4.46, "yy": 1.5, "xy": -0.84}}, "levels_eV": {"the_top's_vacuum_over_the_bottom's": {"r²SCAN+rVV10": 0.0, "r²SCAN": 0.0, "PBEsol": 0.0, "LDA": 0.0}, "about_the_edges": "Against the vacuum beside each face. The film's own edges are its last filled and first empty levels, wherever in the film they lie. The crystal's edges are those of the bulk, placed by the mean potential at the middle layers' cations, so they leave out surface states and confinement.", "the_film's_own_edges": {"r²SCAN+rVV10": {"top": {"ionisation_energy": 7.05, "electron_affinity": 2.38}, "bottom": {"ionisation_energy": 7.05, "electron_affinity": 2.38}, "gap": 4.67}, "one-shot HSE06": {"top": {"ionisation_energy": 7.79, "electron_affinity": 1.91}, "bottom": {"ionisation_energy": 7.79, "electron_affinity": 1.91}, "gap": 5.88}}, "the_crystal's_edges": {"r²SCAN+rVV10": {"top": {"ionisation_energy": 7.12, "electron_affinity": 2.57}, "bottom": {"ionisation_energy": 7.12, "electron_affinity": 2.57}, "gap": 4.56}, "one-shot HSE06": {"top": {"ionisation_energy": 7.86, "electron_affinity": 2.1}, "bottom": {"ionisation_energy": 7.86, "electron_affinity": 2.1}, "gap": 5.75}}, "change_in_the_crystal's_ionisation_energy_from_the_bare_film_as_the_faces'_mean": {"r²SCAN+rVV10": -0.24, "one-shot HSE06": -0.24, "methods_agree_on_the_sign": "yes"}}, "r²SCAN+rVV10_structure": {"about": "Coordinations are Hoppe's effective ones, with their weighted bond lengths. An anion's charge is Bader's, with its hydrogens'. A face's anions are those down to 1.2 Å under its outer layer of cations.", "space_group_within_0.05_A": "P-1", "its_cut_leaves_two_like_faces": true, "the_crystal": {"coordination": 6.8, "bond_A": 2.125, "bader_charge_e": 2.65, "anions": ["4 O on 3 cations at 2.08 Å, -1.30 e", "4 O on 4 cations at 2.19 Å, -1.35 e"]}, "layers_of_cations_from_the_top": {"coordination": [5.9, 6.6, 6.8, 6.6, 5.9], "bond_A": [2.111, 2.12, 2.123, 2.12, 2.111], "bader_charge_e": [2.64, 2.65, 2.65, 2.65, 2.64]}, "spacings_between_them_A": [2.816, 2.818, 2.818, 2.816], "their_changes_from_the_crystal's_percent": [0.2, 0.3, 0.3, 0.2], "each_face's_anions_and_any_foreign_ones_inside": {"top": ["1 O on 2 cations at 2.01 Å, -1.28 e", "4 O on 3 cations at 2.13 Å, -1.32 e", "2 O on 4 cations at 2.20 Å, -1.34 e", "1 OH on 1 cation at 2.04 Å, -0.66 e", "1 OH on 2 cations at 2.11 Å, -0.67 e"], "bottom": ["1 O on 2 cations at 2.01 Å, -1.28 e", "4 O on 3 cations at 2.13 Å, -1.32 e", "2 O on 4 cations at 2.20 Å, -1.34 e", "1 OH on 1 cation at 2.04 Å, -0.66 e", "1 OH on 2 cations at 2.11 Å, -0.67 e"]}, "cell_A": [[7.262, 0.0, 0.0], [-3.105, 6.691, 0.0], [0.0, 0.0, 30.1]], "fractional_positions": {"H": "0.7637 0.3957 0.7668; 0.4829 0.3202 0.7380; 0.0766 0.8328 0.2620; 0.7957 0.7575 0.2332", "O": "0.7041 0.4546 0.7460; 0.3393 0.2491 0.7251; 0.9912 0.3390 0.7153; 0.5287 0.9757 0.7125; 0.9588 0.8566 0.7054; 0.1796 0.6742 0.6723; 0.5739 0.5389 0.6678; 0.1274 0.1651 0.6535; 0.7634 0.2717 0.6491; 0.7062 0.9131 0.6316; 0.3484 0.0054 0.6240; 0.8974 0.6549 0.6180; 0.2944 0.4988 0.6108; 0.5351 0.3347 0.5766; 0.9376 0.1788 0.5695; 0.4844 0.8243 0.5634; 0.1398 0.9274 0.5537; 0.0526 0.5608 0.5391; 0.7138 0.6698 0.5318; 0.2607 0.3202 0.5225; 0.6594 0.1604 0.5172; 0.9000 0.9924 0.4828; 0.2987 0.8327 0.4775; 0.8456 0.4830 0.4682; 0.5068 0.5920 0.4609; 0.4197 0.2254 0.4462; 0.0750 0.3286 0.4366; 0.6218 0.9739 0.4305; 0.0243 0.8181 0.4233; 0.2650 0.6541 0.3891; 0.6620 0.4980 0.3819; 0.2110 0.1474 0.3760; 0.8532 0.2398 0.3684; 0.7959 0.8812 0.3508; 0.4320 0.9878 0.3464; 0.9854 0.6140 0.3322; 0.3798 0.4788 0.3276; 0.6006 0.2964 0.2945; 0.0306 0.1772 0.2875; 0.5681 0.8140 0.2846; 0.2202 0.9039 0.2749; 0.8554 0.6986 0.2540", "Hf": "0.8095 0.0551 0.6903; 0.2683 0.9847 0.6900; 0.8538 0.5370 0.6868; 0.2675 0.4375 0.6816; 0.6219 0.6459 0.6009; 0.1791 0.7135 0.5958; 0.6538 0.1204 0.5915; 0.2129 0.1872 0.5863; 0.9817 0.3039 0.5040; 0.5493 0.3799 0.5031; 0.0101 0.7730 0.4969; 0.5778 0.8489 0.4959; 0.3466 0.9656 0.4136; 0.9057 0.0324 0.4085; 0.3802 0.4394 0.4042; 0.9374 0.5069 0.3991; 0.2918 0.7154 0.3184; 0.7055 0.6159 0.3132; 0.2910 0.1682 0.3100; 0.7497 0.0978 0.3097"}}, "run_times": ["a crystal's r²SCAN+rVV10 relaxation in VASP, with steps from PET-MAD (12 atoms): 473 s on 16 vCPUs (AMD EPYC).", "a search of the faces with the learned potential PET-MAD, 5 runs (60 to 66 atoms): 140 to 458 s each on 16 vCPUs (AMD EPYC, Intel Xeon).", "a film's r²SCAN+rVV10 relaxation in VASP, with steps from PET-MAD, 4 runs (60 to 66 atoms): 815 to 1,663 s each on 16 vCPUs (AMD EPYC).", "relaxations with the learned potential PET-MAD, 2 runs (60 to 66 atoms): 42 to 54 s each on 8 vCPUs (AMD EPYC).", "a film's single points in VASP, in r²SCAN+rVV10, r²SCAN, PBEsol and the LDA, with Bader's charges by critic2, 2 runs (60 to 66 atoms): 888 to 1,231 s each on 16 vCPUs (AMD EPYC).", "a film's one-shot HSE06 single point in VASP, after one in r²SCAN+rVV10 (66 atoms): 1,152 s on 32 vCPUs (AMD EPYC).", "a crystal's single points in VASP, in r²SCAN+rVV10, r²SCAN, PBEsol and the LDA, with Bader's charges by critic2 (12 atoms): 330 s on 8 vCPUs (AMD EPYC).", "a crystal's one-shot HSE06 single point in VASP, after one in r²SCAN+rVV10, 2 runs (12 atoms): 135 to 345 s each on 8 vCPUs (AMD EPYC).", "a crystal's single points in VASP, in r²SCAN+rVV10, r²SCAN, PBEsol and the LDA, with Bader's charges by critic2 (12 atoms): 176 s on 16 vCPUs (AMD EPYC).", "a film's one-shot HSE06 single point in VASP, after one in r²SCAN+rVV10 (60 atoms): 1,817 s on 16 vCPUs (AMD EPYC).", "a molecule's r²SCAN+rVV10 relaxation in VASP, and its single points in the other functionals (3 atoms): 457 s on 16 vCPUs (AMD EPYC)."]}